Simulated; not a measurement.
{"formula": "BaTaS3", "space_group": "Pm-3m", "property": "optical response and colour of a metal", "method": {"name": "r²SCAN", "program": "dft", "known_error": "In our tests on 21 metals, its reflectance near 633 nm missed the measured one by 4 percentage points in the median, but by 19 to 28 in copper, TiN and AuAl₂, and in an earlier test by 38 in VN."}, "notes": ["The spectrum is that of independent particles, without local fields or spin–orbit coupling. The free electrons' damping isn't calculated, but taken as 0.1 eV. The transitions between bands are smeared by 0.1 eV, and their lifetimes, which would smooth peaks and dips, are left out.", "A reflectance is a flat surface's at normal incidence, and the colour is that of its mirror reflection in daylight. They and ε are means over polarisations. The film is free-standing and has that mean ε, and the sunlight is AM1.5G. The sphere is far smaller than the wavelength, and a value for a range is a mean over photon energy.", "The lowest plasmon is taken as the first energy at which ε₁ rises through zero with an ε₂ under 2, or under 5 if that zero is sharp. The strongest peak of energy loss can lie far higher."], "values": {"unscreened_plasma_energy_of_free_electrons_eV": 4.29, "lowest_plasmon_eV": 1.47, "interband_onset_eV": null, "width_of_clear_window_above_plasmon_eV": 0.39, "reflectance_percent": {"450 nm": 35, "550 nm": 21, "633 nm": 16, "650 nm": 15}, "permittivity_at_633_nm": {"ε1": 5.2, "ε2": 1.5}, "interband_ε2": {"0.5 eV": 2.4, "0.75 eV": 0.63, "1 eV": 0.26, "1.25 eV": 0.15, "1.5 eV": 0.17, "2 eV": 1.3, "3 eV": 11, "5 eV": 4.3}, "colour_CIELAB": {"L*": 54, "a*": 0, "b*": -20, "C*": 20}, "sunlight_absorbed_by_an_opaque_piece_percent": 57, "daylight_through_a_10_nm_film_percent": 76, "absorption_of_a_small_sphere_in_water_um2_per_um3": {"400 to 700 nm": 5.5, "700 to 1350 nm": 22}, "mean_interband_ε2_from_800_to_2500_nm": 0.5}, "structure": {"cell": {"a": 4.86}, "sites": [["Ba", "1a", 0, 0, 0], ["Ta", "1b", 0.5, 0.5, 0.5], ["S", "3c", 0, 0.5, 0.5]], "relaxed_in": "r²SCAN", "starting_structure": "a calculated one from the Alexandria database"}, "ground_state": {"method": "r²SCAN", "program": "dft", "energy_above_hull_meV_per_atom": 77, "magnetic_order": "none"}, "notes_on_the_results": {"notes": ["With the transitions between bands, the lowest plasmon lies at 1.47 eV, where the mean ε₁ rises through zero and ε₂, with the free electrons' part, is 0.74.", "Up to 8 eV, the mean ε₂ of the transitions between bands has local peaks of 13 at 3.2 eV and 8.2 at 6.6 eV. It is already over 1 at 0.3 eV, the lowest energy that is looked at, so no onset is given. But it falls under 1 higher up. Counting only energies below 5 eV, it stays there longest from 0.65 eV, and that stretch ends at 1.86 eV. It stays under 1 from the plasmon up to 1.86 eV, which is a clear window of 0.39 eV.", "Between 0.5 and 5 eV, a small sphere of it in water absorbs with its most prominent peak at 1.27 eV, where its cross-section for each volume is 131 μm² per μm³ and ε is −3.5 + 1.0i. The sphere's plasmon needs ε₁ near −3.5 and a small ε₂.", "The remaining notes are on the crystal's structure and ground state.", "Another structure of this formula, a measured one (COD 4343774) in space group P6_3/mmc, lies 63 meV per atom below the crystal."]}, "run_times": {"this_property": ["r²SCAN single point with independent-particle optics (5 atoms, 500 k-points, 66 bands, k·p interpolation between the k-points): 33 s on 4 vCPUs (Intel Xeon)."]}}